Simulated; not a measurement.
{"series": "Ions by the loss of I from SiClₙI, in the gas", "what_changes": "the number of Cl ligands, n", "about": "These values are gathered from the members' own records, and the series may have further members that aren't given here. A pair of members is compared in the methods that have both. The methods disagree on it if two put it in opposite orders, each by more than any stated margin, and it's otherwise too close to tell if one is within that margin. Signs are counted likewise. A percentage is null where the mean size is within the margin. Agreement between methods doesn't show that they're right.", "quantities": [{"quantity": "the threshold at 0 K of dissociative attachment, with the electron on what is lost, in eV", "methods_and_checks": ["A threshold is the least energy that an electron has to bring for the parts at rest, with no barrier or resonance calculated, and a negative one means that the step gives out energy. Single points in PySCF, in a triple-zeta basis with diffuse functions (quadruple zeta for CCSD(T)), on ωB97X-D3(BJ) structures, with a shared spin–orbit shift and, unless the value is vertical, zero-point energy. A member may never have been made. Each ion has the lowest form that any start reached. Other isomers weren't searched for, and may lie lower. Thresholds of attachment aren't checked against measurements."], "members": [{"member": "e⁻ + SiI → Si + I⁻", "ωB97M-V": 0.06, "PBE0-D3(BJ)": 0.17, "r²SCAN-D4": 0.13, "B2GP-PLYP-D3(BJ)": 0.11, "CCSD(T)": 0.01}, {"member": "e⁻ + SiClI → SiCl + I⁻", "ωB97M-V": -0.01, "PBE0-D3(BJ)": 0.01, "r²SCAN-D4": -0.04, "B2GP-PLYP-D3(BJ)": 0.01, "CCSD(T)": -0.08}, {"member": "e⁻ + SiCl2I → SiCl2 + I⁻", "ωB97M-V": -1.75, "PBE0-D3(BJ)": -1.35, "r²SCAN-D4": -1.3, "B2GP-PLYP-D3(BJ)": -1.46, "CCSD(T)": -1.64}, {"member": "e⁻ + SiCl3I → SiCl3 + I⁻", "ωB97M-V": 0.15, "PBE0-D3(BJ)": 0.08, "r²SCAN-D4": -0.04, "B2GP-PLYP-D3(BJ)": 0.16, "CCSD(T)": 0.12}], "agreement": {"margin": 0.05, "all methods": {"on_each_member's_sign": {"agree": 1, "disagree": 0, "too_close_to_tell": 3}, "on_each_pair's_order": {"agree": 4, "disagree": 1, "too_close_to_tell": 1}}, "PBE0-D3(BJ) against ωB97M-V": {"on_each_member's_sign": {"agree": 3, "disagree": 0, "too_close_to_tell": 1}, "on_each_pair's_order": {"agree": 5, "disagree": 1}, "mean_difference": 0.115, "mean_absolute_difference_as_percent_of_the_mean_size": 30.5, "mean_absolute_difference_in_changes_between_members_as_percent_of_their_mean_size": 26.0}, "r²SCAN-D4 against ωB97M-V": {"on_each_member's_sign": {"agree": 2, "disagree": 0, "too_close_to_tell": 2}, "on_each_pair's_order": {"agree": 4, "disagree": 1, "too_close_to_tell": 1}, "mean_difference": 0.075, "mean_absolute_difference_as_percent_of_the_mean_size": 37.6, "mean_absolute_difference_in_changes_between_members_as_percent_of_their_mean_size": 35.0}, "B2GP-PLYP-D3(BJ) against ωB97M-V": {"on_each_member's_sign": {"agree": 3, "disagree": 0, "too_close_to_tell": 1}, "on_each_pair's_order": {"agree": 5, "disagree": 0, "too_close_to_tell": 1}, "mean_difference": 0.0925, "mean_absolute_difference_as_percent_of_the_mean_size": 18.8, "mean_absolute_difference_in_changes_between_members_as_percent_of_their_mean_size": 15.1}, "CCSD(T) against ωB97M-V": {"on_each_member's_sign": {"agree": 2, "disagree": 0, "too_close_to_tell": 2}, "on_each_pair's_order": {"agree": 6, "disagree": 0}, "mean_difference": -0.01, "mean_absolute_difference_as_percent_of_the_mean_size": 13.2, "mean_absolute_difference_in_changes_between_members_as_percent_of_their_mean_size": 9.7}}}, {"quantity": "the threshold at 0 K of dissociative ionisation, in eV", "methods_and_checks": ["A threshold is the least energy that an electron has to bring for the parts at rest, with no barrier or resonance calculated, and a negative one means that the step gives out energy. Single points in PySCF, in a triple-zeta basis with diffuse functions (quadruple zeta for CCSD(T)), on ωB97X-D3(BJ) structures, with a shared spin–orbit shift and, unless the value is vertical, zero-point energy. A member may never have been made. Each ion has the lowest form that any start reached. Other isomers weren't searched for, and may lie lower. The check that follows covers only the members that are marked as within it. On 16 measured thresholds of dissociative ionisation (of halomethanes, three hydrides and three carbonyls), ωB97M-V is off by a mean of 0.25 eV (2.1%), which passes the limit of 3% that was set beforehand, as do its trends."], "members": [{"member": "e⁻ + SiI → Si⁺ + I + 2 e⁻", "ωB97M-V": 10.88, "PBE0-D3(BJ)": 11.33, "r²SCAN-D4": 11.43, "B2GP-PLYP-D3(BJ)": 11.02, "CCSD(T)": 11.07}, {"member": "e⁻ + SiClI → SiCl⁺ + I + 2 e⁻", "ωB97M-V": 10.04, "PBE0-D3(BJ)": 10.42, "r²SCAN-D4": 10.44, "B2GP-PLYP-D3(BJ)": 10.2, "CCSD(T)": 10.16}, {"member": "e⁻ + SiCl2I → SiCl2⁺ + I + 2 e⁻", "ωB97M-V": 10.8, "PBE0-D3(BJ)": 11.08, "r²SCAN-D4": 11.03, "B2GP-PLYP-D3(BJ)": 10.95, "CCSD(T)": 10.92}, {"member": "e⁻ + SiCl3I → SiCl3⁺ + I + 2 e⁻", "ωB97M-V": 10.83, "PBE0-D3(BJ)": 11.0, "r²SCAN-D4": 10.94, "B2GP-PLYP-D3(BJ)": 10.91, "CCSD(T)": 10.89}], "agreement": {"margin": 0.05, "all methods": {"on_each_member's_sign": {"agree": 4, "disagree": 0}, "on_each_pair's_order": {"agree": 4, "disagree": 0, "too_close_to_tell": 2}}, "PBE0-D3(BJ) against ωB97M-V": {"on_each_member's_sign": {"agree": 4, "disagree": 0}, "on_each_pair's_order": {"agree": 4, "disagree": 0, "too_close_to_tell": 2}, "mean_difference": 0.32, "mean_absolute_difference_as_percent_of_the_mean_size": 3.0, "mean_absolute_difference_in_changes_between_members_as_percent_of_their_mean_size": 36.9}, "r²SCAN-D4 against ωB97M-V": {"on_each_member's_sign": {"agree": 4, "disagree": 0}, "on_each_pair's_order": {"agree": 4, "disagree": 0, "too_close_to_tell": 2}, "mean_difference": 0.322, "mean_absolute_difference_as_percent_of_the_mean_size": 3.0, "mean_absolute_difference_in_changes_between_members_as_percent_of_their_mean_size": 58.4}, "B2GP-PLYP-D3(BJ) against ωB97M-V": {"on_each_member's_sign": {"agree": 4, "disagree": 0}, "on_each_pair's_order": {"agree": 4, "disagree": 0, "too_close_to_tell": 2}, "mean_difference": 0.132, "mean_absolute_difference_as_percent_of_the_mean_size": 1.2, "mean_absolute_difference_in_changes_between_members_as_percent_of_their_mean_size": 9.8}, "CCSD(T) against ωB97M-V": {"on_each_member's_sign": {"agree": 4, "disagree": 0}, "on_each_pair's_order": {"agree": 4, "disagree": 0, "too_close_to_tell": 2}, "mean_difference": 0.123, "mean_absolute_difference_as_percent_of_the_mean_size": 1.2, "mean_absolute_difference_in_changes_between_members_as_percent_of_their_mean_size": 15.3}}}, {"quantity": "the threshold at 0 K of dissociative attachment, with the electron on what remains, in eV", "methods_and_checks": ["A threshold is the least energy that an electron has to bring for the parts at rest, with no barrier or resonance calculated, and a negative one means that the step gives out energy. Single points in PySCF, in a triple-zeta basis with diffuse functions (quadruple zeta for CCSD(T)), on ωB97X-D3(BJ) structures, with a shared spin–orbit shift and, unless the value is vertical, zero-point energy. A member may never have been made. Each ion has the lowest form that any start reached. Other isomers weren't searched for, and may lie lower. Thresholds of attachment aren't checked against measurements."], "members": [{"member": "e⁻ + SiI → Si⁻ + I", "ωB97M-V": 1.71, "PBE0-D3(BJ)": 1.69, "r²SCAN-D4": 1.61, "B2GP-PLYP-D3(BJ)": 1.77, "CCSD(T)": 1.55}, {"member": "e⁻ + SiClI → SiCl⁻ + I", "ωB97M-V": 1.81, "PBE0-D3(BJ)": 1.67, "r²SCAN-D4": 1.6, "B2GP-PLYP-D3(BJ)": 1.76, "CCSD(T)": 1.64}, {"member": "e⁻ + SiCl2I → SiCl2⁻ + I", "ωB97M-V": 0.1, "PBE0-D3(BJ)": 0.32, "r²SCAN-D4": 0.36, "B2GP-PLYP-D3(BJ)": 0.28, "CCSD(T)": 0.14}, {"member": "e⁻ + SiCl3I → SiCl3⁻ + I", "ωB97M-V": 0.05, "PBE0-D3(BJ)": 0.26, "r²SCAN-D4": 0.27, "B2GP-PLYP-D3(BJ)": 0.23, "CCSD(T)": 0.15}], "agreement": {"margin": 0.05, "all methods": {"on_each_member's_sign": {"agree": 3, "disagree": 0, "too_close_to_tell": 1}, "on_each_pair's_order": {"agree": 4, "disagree": 0, "too_close_to_tell": 2}}, "PBE0-D3(BJ) against ωB97M-V": {"on_each_member's_sign": {"agree": 3, "disagree": 0, "too_close_to_tell": 1}, "on_each_pair's_order": {"agree": 4, "disagree": 0, "too_close_to_tell": 2}, "mean_difference": 0.0675, "mean_absolute_difference_as_percent_of_the_mean_size": 16.1, "mean_absolute_difference_in_changes_between_members_as_percent_of_their_mean_size": 19.0}, "r²SCAN-D4 against ωB97M-V": {"on_each_member's_sign": {"agree": 3, "disagree": 0, "too_close_to_tell": 1}, "on_each_pair's_order": {"agree": 4, "disagree": 0, "too_close_to_tell": 2}, "mean_difference": 0.0425, "mean_absolute_difference_as_percent_of_the_mean_size": 21.5, "mean_absolute_difference_in_changes_between_members_as_percent_of_their_mean_size": 25.1}, "B2GP-PLYP-D3(BJ) against ωB97M-V": {"on_each_member's_sign": {"agree": 3, "disagree": 0, "too_close_to_tell": 1}, "on_each_pair's_order": {"agree": 4, "disagree": 0, "too_close_to_tell": 2}, "mean_difference": 0.0925, "mean_absolute_difference_as_percent_of_the_mean_size": 12.8, "mean_absolute_difference_in_changes_between_members_as_percent_of_their_mean_size": 11.8}, "CCSD(T) against ωB97M-V": {"on_each_member's_sign": {"agree": 3, "disagree": 0, "too_close_to_tell": 1}, "on_each_pair's_order": {"agree": 5, "disagree": 0, "too_close_to_tell": 1}, "mean_difference": -0.0475, "mean_absolute_difference_as_percent_of_the_mean_size": 12.8, "mean_absolute_difference_in_changes_between_members_as_percent_of_their_mean_size": 14.7}}}]}